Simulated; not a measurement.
{"formula": "Cs3Dy3PaS8", "space_group": "R-3m", "property": "effective masses", "method": {"name": "r²SCAN+rVV10 without spin–orbit coupling or phonons, as the bare bands' conductivity masses, averaged over each edge's carriers at 300 K", "program": "Our DFT code and BoltzTraP2 26.3.1", "known_error": "We have no test on magnets or on bands as narrow as its holes', whose masses depend strongly on the functional, and whose real carriers often hop as small polarons."}, "notes": ["A carrier's mass is the harmonic mean over directions.", "The distance to the next band is the least at one k-point, among the states within 0.1 eV of the edge.", "The masses are averaged over magnetic domains.", "Real 4f levels, which are left out, can lie within the gap, and then take the place of a band edge.", "The moments are held in their order, which a real crystal may have lost at 300 K. Another order, even of nearly the same energy, can halve or double a heavy mass.", "Values are capped at 50 mₑ. A heavier mass is only rough, and the interpolation's noise can make it far too light.", "In reality an actinide's 5f bands are much changed by spin–orbit coupling and by correlation, which are left out, so the figures for any edge that is made of them are only a rough guide.", "The remaining notes are on the crystal's structure and ground state.", "Few compounds of Pa have been made, so a missing competing phase is likelier than usual.", "Dy is calculated as trivalent, with its 4f electrons held in the core, so their moment and levels are left out. Its PAW file is pslibrary's, regenerated with an added f projector that was set by agreement with VASP.", "A partly filled 5f shell has several states in r²SCAN, and a calculation can end in one that is up to 0.1 eV per atom above the lowest, with another gap and another ranking of the magnetic orders.", "r²SCAN puts the filled 5f levels of protactinium too high and the empty ones too low, so the real gap may be much wider than r²SCAN's.", "The ground state's values with spin–orbit coupling are our DFT code's without it, plus the changes that VASP finds in r²SCAN, since our DFT code can't add it with our PAW files that hold 4f electrons in the core.", "r²SCAN+rVV10 can choose the wrong magnetic order, or give one to a crystal that really has none."], "caution": "Some of these results are doubtful; see the notes after them.", "values": {"electron_mass_mₑ": 0.61, "electron_masses_by_direction_mₑ": {"in the ab plane": 0.59, "along c": 0.66}, "electron_density_of_states_mass_mₑ": 0.58, "effective_density_of_conduction_states_at_300_K_per_cm3": 1.1e+19, "distance_to_the_next_conduction_band_of_its_spin_eV": 0.28, "hole_mass_mₑ": "over 50", "hole_masses_by_direction_mₑ": {"in the ab plane": "over 50", "along c": "over 50"}, "hole_density_of_states_mass_mₑ": 15, "effective_density_of_valence_states_at_300_K_per_cm3": 1.5e+21, "distance_to_the_next_valence_band_of_its_spin_eV": 2.18}, "structure": {"cell": {"a": 8.064, "c": 24.381}, "sites": [["Cs", "9d", 0.5, 0, 0.5], ["Dy", "9e", 0.5, 0, 0], ["Pa", "3a", 0, 0, 0], ["S", "6c", 0, 0, 0.2733], ["S", "18h", 0.1661, 0.8339, 0.0601]], "relaxed_in": "r²SCAN+rVV10", "starting_structure": "a calculated one from the Alexandria database"}, "ground_state": {"method": "r²SCAN+rVV10", "program": "our DFT code", "energy_above_hull_meV_per_atom": 2, "magnetic_order_without_4f_moments": "antiferromagnetic", "kind_of_order_is_decided_in_this_method": false}, "notes_on_the_results": {"notes": ["Holes: 170 mₑ in the ab plane and 190 along c, with a harmonic mean of 180. Their density-of-states mass, with all bands and valleys, is 15.5 mₑ. At the edge's own wavevector, the next band of its spin lies 2.35 eV lower. Among the states within 0.1 eV of the edge, that vertical distance falls to about 2.18 eV.", "The gap of these bands, 0.42 eV, is well under HSE06's, 1.71, so their edges may be other states than the real ones, or have other shapes.", "The magnetic cell is twice as large as the crystal's primitive cell. That folds the bands, so the next band can be the same one, brought from another wavevector.", "The remaining notes are on the crystal's structure and ground state.", "The ground state's moments on protactinium are the spins alone, without the orbital moments that spin–orbit coupling brings. The real moments on protactinium, and their order, may be quite different, or they may vanish.", "The magnetic order is undecided, since the lowest states are too close to rank with confidence. The spins lie 8.1 Å or more apart and hardly couple, so they would be paramagnetic at all but the lowest temperatures.", "The gap depends on the order: in r²SCAN+rVV10 and on the same k-points, another state, with a net moment of 1.0 μB per formula unit, has a gap that is 0.06 eV narrower.", "The ground state's band edges weren't searched for again with spin–orbit coupling, so its gap with that may be too wide."]}, "run_times": {"this_property": ["Our DFT code, r²SCAN+rVV10 single point with band energies, 6 runs (30 atoms, 54 k-points, spin-polarised): from 85 s (bands at 22 k-points) to 9.5 min (bands at 320 k-points) on 16 vCPUs, summing to 27 min.", "BoltzTraP2, band interpolation and Boltzmann transport (30 atoms, 10 bands, 269 irreducible k-points): 3 s on 4 vCPUs (AMD EPYC).", "Together these used 7.3 vCPU-hours."]}}